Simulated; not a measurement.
{"formula": "Ni6AsP", "space_group": "Amm2", "property": "electric field gradients and quadrupole couplings", "method": {"name": "r²SCAN", "program": "our DFT code", "known_error": "In our tests on 74 crystals, 83 quadrupole couplings of various elements lay typically 10% from the measured ones, and within 25% four times in five, though small ones can be far off."}, "notes": ["The gradients are for atoms at rest. Vzz is the tensor's principal value of largest size. A coupling is the size of eQVzz/h, for the isotope's tabulated quadrupole moment Q (Stone, IAEA, INDC(NDS)-0833, 2021). A site's number counts its element's sites in the structure's order.", "The gradient at Ni1, Ni2, Ni3 and Ni4 is less sure than the known error says. In our repeats of gradients over 0.3 × 10²¹ V/m² that passed our other checks, our DFT code's and VASP's sizes differed by over a quarter at 17 of 48 sites of Ni and 12 of 44 of Ir, against 4% of all others."], "caution": "Some of these results are doubtful; see the notes after them.", "structure": {"cell": {"a": 3.519, "b": 6.431, "c": 7.829}, "sites": [["Ni", "2a", 0, 0, 0], ["Ni", "2b", 0.5, 0, 0.2171], ["Ni", "4d", 0, 0.1961, 0.7208], ["Ni", "4e", 0.5, 0.2231, 0.4883], ["As", "2a", 0, 0, 0.4153], ["P", "2b", 0.5, 0, 0.8159]], "relaxed_in": "r²SCAN", "starting_structure": "a calculated one from the Alexandria database"}, "values": {"sites": {"Ni1": {"Vzz_1e21_V_per_m2": -1.42, "asymmetry": 0.08, "isotope": "61Ni", "quadrupole_coupling_size_MHz": 5.55, "highest_NQR_line_MHz": 2.78}, "Ni2": {"Vzz_1e21_V_per_m2": -1.81, "asymmetry": 0.32, "isotope": "61Ni", "quadrupole_coupling_size_MHz": 7.08, "highest_NQR_line_MHz": 3.6}, "Ni3": {"Vzz_1e21_V_per_m2": -2.83, "asymmetry": 0.6, "isotope": "61Ni", "quadrupole_coupling_size_MHz": 11.1, "highest_NQR_line_MHz": 5.87}, "Ni4": {"Vzz_1e21_V_per_m2": -3.4, "asymmetry": 0.48, "isotope": "61Ni", "quadrupole_coupling_size_MHz": 13.3, "highest_NQR_line_MHz": 6.9}, "As": {"Vzz_1e21_V_per_m2": -9.53, "asymmetry": 0.53, "Vzz_axis": "along a", "isotope": "75As", "quadrupole_coupling_size_MHz": 71.7, "highest_NQR_line_MHz": 37.5}, "P": {"Vzz_1e21_V_per_m2": -2.47, "asymmetry": 0.9}}}, "ground_state": {"method": "r²SCAN", "program": "our DFT code", "energy_above_hull_meV_per_atom": 76, "magnetic_order": "none"}, "notes_on_the_results": {"notes": ["By Löwdin's projections, As's p orbital along the axis of Vzz holds 1.33 electrons, and the two across it 1.26 each on average. These counts move charge from anions to cations, so they compare only between sites with like neighbours, and to about 0.03 electron. In our tests an imbalance of under 0.2 electron followed the gradient poorly.", "At Ni1, Ni2, Ni3, Ni4 and P, a coarser mesh of k-points may change the gradient by up to a quarter, or by 0.04 × 10²¹ V/m² where it is small.", "Where the asymmetry is near 1, Vzz's sign and axis say little."]}, "run_times": {"this_property": ["Our DFT code, r²SCAN single point with electric field gradients, 2 runs (8 atoms): 35 s (2,178 k-points) and 55 s (4,394 k-points) on 16 vCPUs (AMD EPYC).", "Our DFT code, r²SCAN single point (8 atoms, 1,024 k-points): 89 s on 4 vCPUs (AMD EPYC).", "Together these used 30 vCPU-minutes."]}}